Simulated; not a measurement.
{"formula": "AgMnCr4S8", "space_group": "F-43m", "property": "orbital make-up of the electronic states", "method": {"name": "r²SCAN, with Löwdin's projections of the states", "program": "our DFT code", "known_error": "In our tests on 61 crystals, our DFT code and VASP agreed within 0.05 eV on a centre and 1 point on a share nine times in ten, but another choice of orbitals often changes a share by 10 to 60% of itself, and typically moves a centre by 0.1 eV, or by 0.3 for an early metal's d and 0.7 for a metal's p."}, "notes": ["Our DFT code projects the states on free atoms' orbitals, made orthogonal by Löwdin's method, and our own script averages over energy, so counts and shares are approximate.", "A shell's centre is the mean energy of the middle 80% of its filled states, over all its element's atoms, and its marks are the means around their 10% and 90% points. Its count includes its share of the bonds, so a formally empty shell has one too.", "Energies are from the Fermi level, and states are counted down to −12 eV, or −17 for Cr 3d and S 3p. A shell may have gaps between its marks, so its centre is a mean and needn't be a level. Weight in a distant band can pull a mark far out, and the centre too.", "Densities of states are of both spins, and are converged to about 5%, except beside narrow peaks and in dips. Those at the Fermi level are averaged over about 0.1 eV, so beside a steep edge they take in its tail.", "The rest of the states lies in shells that aren't named, such as most elements' outer s, or in no orbital, as between the atoms. Most metals' empty p shells aren't projected on, so their neighbours' counts and shares take in part of that weight.", "The remaining notes are on the crystal's structure and ground state.", "Without a U, r²SCAN can turn an insulating sulfide or selenide with moments into a metal, as r²SCAN did GaV₄S₈ in our tests, though most such metals had no gap in HSE06 either.", "r²SCAN can give a metal moments that are too large, or that the real one lacks, and can choose the wrong order."], "caution": "The crystal's structure or ground state is in some doubt; see the notes after the results.", "structure": {"cell": {"a": 10.129}, "sites": [["Ag", "4a", 0, 0, 0], ["Mn", "4c", 0.25, 0.25, 0.25], ["Cr", "16e", 0.6267, 0.6267, 0.6267], ["S", "16e", 0.3855, 0.3855, 0.3855], ["S", "16e", 0.8611, 0.8611, 0.8611]], "relaxed_in": "r²SCAN", "starting_structure": "a calculated one, made by putting other elements into a structure from the Materials Project or the Crystallography Open Database and relaxing it with the learned potential PET-OMat"}, "values": {"filled_shells": {"Ag 4d": {"electrons_per_atom": 9.7, "centre_eV": -3.67, "lower_mark_eV": -5.1, "upper_mark_eV": -1.5}, "Mn 3d": {"electrons_per_atom": 5.2, "centre_eV": -3.17, "lower_mark_eV": -4.6, "upper_mark_eV": -1.4}, "Cr 3d": {"electrons_per_atom": 4.7, "centre_eV": -2.22, "lower_mark_eV": -5.5, "upper_mark_eV": -0.8}, "S 3p": {"electrons_per_atom": 4.7, "centre_eV": -3.19, "lower_mark_eV": -5.2, "upper_mark_eV": -1.0}}, "states_at_the_fermi_level_per_eV_per_atom": 0.34, "mean_states_per_eV_per_atom_in_ranges_from_the_fermi_level": {"−1.5 to 0 eV": 0.73, "−0.3 to 0 eV": 0.3, "0 to 0.3 eV": 0.24, "0 to 1.5 eV": 0.05}, "shares_at_the_fermi_level_percent": {"S 3p": 61, "Cr 3d": 24, "Ag 4d": 6, "Mn 3d": 5, "the rest": 4}, "states_at_the_fermi_level_per_eV_per_atom_of_its_element": {"Ag 4d": 0.28, "Mn 3d": 0.24, "Cr 3d": 0.29, "S 3p": 0.37}}, "ground_state": {"method": "r²SCAN", "program": "our DFT code", "energy_above_hull_meV_per_atom": 0, "magnetic_order": "ferromagnetic"}, "notes_on_the_results": {"notes": ["Within 1.5 eV of the Fermi level the density of states, per eV and atom and averaged over about 0.1 eV, is highest (1.32) at −1.25 eV. Unaveraged, it is under 0.002, as in a gap or a very light band, from about +0.28 to +1.43 eV.", "The remaining notes are on the crystal's structure and ground state.", "The Mn ions lie on a symmetry axis and, by a rough count from the net moment, may have their d level partly filled, and no run started from a Jahn–Teller distortion that alternates from ion to ion. So r²SCAN could have missed a gap that needs such a distortion, or an order of the orbitals or charges.", "The ground state's Fermi level lies about 0.3 eV below a gap of about 1.1 eV, with 1 hole between them for every 14 atoms."]}, "run_times": {"this_property": ["Our DFT code, r²SCAN single point with density of states (14 atoms, 6×6×6 k-mesh, 11×11×11 k-mesh for the density of states, spin-polarised): 26 s on 16 vCPUs (AMD EPYC)."]}}